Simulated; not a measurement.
{"material": "Fd-3m La₂Zr₂O₇(110) on Pm-3m RuAl(110)", "what": "A dielectric film's permittivity, and the inverse capacitance of its ideal interface, calculated in r²SCAN+rVV10", "check_against_measurements": "The interface capacitance from this method failed its check against measurements, so it is only an ideal, abrupt interface's and shouldn't be taken for a real device's. On six measured capacitors it did worse than guessing, being about 60 m²/F too low for two of amorphous Al₂O₃, for which sapphire stood in, and from 7 too low to 9 too high for the others. The permittivities were far better than guessing, but also missed the bars that were set beforehand: the static one through a few crystals with soft modes, and the electronic one narrowly.", "cell": {"method": "Both lattices are from r²SCAN+rVV10 in VASP, and the electrode is strained to fit the film. This is the pair's smallest fit, whose faces needn't be those that would grow. The learned potential PET-MAD, with D3's dispersion, relaxed 32 placings and chose the endings and how the two lie. r²SCAN+rVV10 in our DFT code then relaxed the stack to 0.01 eV/Å, within any symmetry that it nearly had, and with the electrode's last 3 Å held where that potential left it. The DFT runs have no spin. It wasn't searched for unstable modes, and nothing tests whether the two would react.", "film": {"bulk_lattice_lengths_A": [10.784, 10.784, 10.784], "atoms": 132, "thickness_between_outer_atoms_A": 23.5, "plane_at_the_interface_before_relaxing": "1 La and 1 Zr and 2 O"}, "electrode": {"bulk_lattice_lengths_A": [2.979, 2.979, 2.979], "atoms": 60, "thickness_between_outer_atoms_A": 8.3, "plane_at_the_interface_before_relaxing": "6 Ru and 6 Al", "strain_in_the_plane": "+4.5% and +4.5%"}, "shortest_distance_across": "1.84 Å, from the electrode's Al to the film's O"}, "definitions": "The permittivity is along the film's normal. For a film of thickness t, 1/C per area is t/(ε ε₀) plus this one interface's inverse capacitance, and a capacitor's other interface adds its own. t counts from where the film would begin if all its atoms had the density of its middle, and each Å by which that plane is moved into the film adds 11.29/ε m²/F. A negative value only means that the film acts thinner than t. The added oxide thickness is the same quantity in Å of SiO₂. The electrode's imperfect screening is included. A small part of that, the Fermi level's rise within its bands, was worked out from its levels outside the program. Here t counts from 1.74 Å above the electrode's highest atom. Our DFT code's own output counts t from the input's dielectric_boundary, midway between the two sides, and lacks that small part, so it prints another value.", "with_relaxed_ions": {"method": "r²SCAN+rVV10, on 4×3 k-points with 0.15 eV of Gaussian smearing. A charged sheet over the film draws in 3×10¹² electrons per cm², and the values come from a straight line through the potential's change in the film. The ions relax in its field, at 0 K, with the film free along its normal and in shear but clamped in its plane. Constant forces cancel those that the first relaxation left.", "program": "Our DFT code (PAW, 500 eV)", "known_error": "The permittivity was a median of 4% from measurements at room temperature, on 39 crystals, but four of the five measured above 30 came out 18 to 110% too high. The inverse capacitance failed its check, and in trials on about 40 stacks a thicker film, a tighter relaxation or an electrode's finer k-mesh moved it by up to 0.8 m²/F, but for one that then fell into another structure.", "errors_from_the_lines_bend_and_any_leak_alone": {"permittivity": 0.3, "inverse_capacitance_m2_per_F": 0.05}, "static_permittivity": 28.1, "inverse_interface_capacitance_m2_per_F": 1.9, "added_oxide_thickness_A": 0.6}, "with_frozen_ions": {"method": "r²SCAN+rVV10, on 4×3 k-points with 0.15 eV of Gaussian smearing. A charged sheet over the film draws in 3×10¹² electrons per cm², and the values come from a straight line through the potential's change in the film. The ions are frozen.", "program": "Our DFT code (PAW, 500 eV)", "known_error": "The permittivity was 5% too high on average, against 36 measured crystals. This inverse capacitance wasn't compared with measurements. A k-mesh twice as fine moved it by up to 0.3 m²/F on ten electrodes. VASP repeated it within 0.5 on five of the six stacks that had a value in both codes.", "errors_from_the_lines_bend_and_any_leak_alone": {"permittivity": 0.02, "inverse_capacitance_m2_per_F": 0.1}, "electronic_permittivity": 4.48, "inverse_interface_capacitance_m2_per_F": 2.6, "added_oxide_thickness_A": 0.9}, "bulk_crystal": {"method": "The dielectric response of the film's bulk crystal in r²SCAN+rVV10, along the film's normal, at 0 K and in a fixed cell", "program": "our DFT code", "known_error": "Against measurements, the electronic value was 5% too high on average (41 crystals). The static one was a median of 5% off (43), but up to 60% too high where a mode is soft, and over three times too high in rutile.", "pressure_at_this_lattice_GPa": 0.1, "static_permittivity": 28.1, "electronic_permittivity": 4.48}, "structure": {"about": "As relaxed above. The first 132 atoms are the film's.", "cell_in_the_plane_A": [[7.625, 0.0], [0.0, 10.784]], "symbols": "O O La Zr O O La La Zr Zr O O O O O O O O O O La La Zr Zr O O O O La La Zr Zr O O O O O O O O O O La La Zr Zr O O O O La La Zr Zr O O O O O O O O O O La La Zr Zr O O O O La La Zr Zr O O O O O O O O O O La La Zr Zr O O O O La La Zr Zr O O O O O O O O O O La La Zr Zr O O O O La La Zr Zr O O O O O O O O La Zr O O Ru Al Ru Al Ru Al Ru Al Ru Al Ru Al Ru Al Ru Al Ru Al Ru Al Ru Al Ru Al Ru Al Ru Al Ru Al Ru Al Ru Al Ru Al Ru Al Ru Al Ru Al Ru Al Ru Al Ru Al Ru Al Ru Al Ru Al Ru Al Ru Al Ru Al", "positions_A": "1.98 2.59 39.06; 5.41 2.59 39.06; 7.51 4.04 38.85; 3.69 3.69 38.75; 5.18 5.23 38.54; 2.20 5.23 38.54; 5.61 1.22 37.05; 1.77 1.22 37.05; 5.51 6.41 36.92; 1.88 6.41 36.92; 7.51 2.78 37.01; 3.69 -0.01 37.00; 3.69 7.35 37.00; -0.12 5.95 37.27; 3.69 3.03 36.92; -0.12 10.47 37.02; 5.32 5.18 35.39; 5.95 7.94 35.57; 1.44 7.94 35.57; 2.07 5.18 35.39; 3.69 9.24 35.33; 7.51 3.74 34.94; 3.69 3.81 34.96; 7.51 9.35 35.30; 2.12 2.52 34.73; 1.47 10.59 34.74; 5.92 10.59 34.74; 5.27 2.52 34.73; 1.76 6.66 33.19; 5.63 6.66 33.19; 1.79 1.12 33.17; 5.60 1.12 33.17; 3.69 7.96 33.27; -0.12 5.26 33.17; -0.12 2.05 33.18; 3.69 0.33 33.14; -0.12 8.41 33.25; 3.69 4.79 33.18; 1.46 -0.18 31.59; 2.11 2.53 31.61; 5.27 2.53 31.61; 5.92 -0.18 31.59; -0.12 3.91 31.25; 3.69 9.29 31.33; -0.12 9.25 31.33; 3.69 3.86 31.26; 5.93 7.91 30.99; 5.27 5.23 30.95; 2.12 5.22 30.95; 1.45 7.91 30.99; 5.60 1.18 29.38; 1.79 1.18 29.38; 5.59 6.57 29.38; 1.79 6.57 29.38; -0.12 2.53 29.37; 3.69 -0.17 29.40; 3.69 7.47 29.39; -0.12 5.70 29.38; 3.69 2.99 29.37; -0.12 10.14 29.39; 5.26 5.22 27.81; 5.93 7.92 27.81; 1.46 7.92 27.81; 2.11 5.23 27.80; 3.69 9.26 27.50; -0.12 3.87 27.46; 3.69 3.88 27.45; -0.12 9.27 27.49; 2.11 2.54 27.14; 1.46 -0.16 27.16; 5.93 -0.16 27.14; 5.27 2.53 27.12; 1.78 6.58 25.57; 5.60 6.58 25.57; 1.78 1.17 25.57; 5.60 1.17 25.56; 3.68 7.93 25.58; -0.12 5.23 25.57; -0.12 2.06 25.56; 3.69 0.30 25.56; -0.10 8.42 25.57; 3.67 4.75 25.56; 1.45 -0.18 24.01; 2.12 2.51 23.97; 5.26 2.51 23.97; 5.91 -0.16 23.96; -0.12 3.87 23.65; 3.69 9.30 23.68; -0.14 9.27 23.65; 3.69 3.86 23.64; 5.90 7.90 23.42; 5.29 5.20 23.40; 2.11 5.22 23.34; 1.42 7.92 23.31; 5.57 1.24 21.76; 1.81 1.24 21.76; 5.60 6.52 21.82; 1.76 6.53 21.78; -0.13 2.55 21.73; 3.68 -0.18 21.72; 3.68 7.40 21.79; -0.13 5.66 21.79; 3.69 3.02 21.73; -0.05 10.24 21.72; 5.22 5.26 20.22; 5.99 8.08 20.54; 1.49 7.93 20.17; 2.11 5.23 20.19; 3.81 9.01 19.97; 7.46 3.94 19.74; 3.69 3.96 19.72; -0.11 9.22 19.92; 2.08 2.54 19.50; 1.48 10.55 19.27; 5.88 -0.17 19.44; 5.29 2.59 19.50; 1.82 6.51 17.94; 5.52 6.25 17.35; 1.70 1.23 17.99; 5.68 1.20 18.02; 3.90 7.91 17.96; 7.48 5.36 18.00; -0.13 2.12 17.92; 3.68 0.89 17.59; 7.26 8.31 18.05; 3.65 4.87 17.89; 1.29 0.06 16.19; 6.07 -0.05 16.41; 3.70 9.58 16.23; -0.09 9.21 16.32; 5.96 8.03 15.55; 1.67 8.16 16.23; 3.72 9.72 6.00; 6.27 8.83 6.01; 4.99 7.93 8.01; 4.99 10.62 7.98; 3.73 9.74 10.04; 6.32 8.88 10.06; 5.00 7.88 11.97; 5.12 10.69 12.03; 3.55 9.86 13.80; 6.01 8.85 13.91; 3.72 4.33 6.00; 6.27 3.43 6.01; 4.99 2.53 8.01; 4.99 5.23 7.98; 3.72 4.32 10.02; 6.27 3.45 10.04; 5.00 2.54 12.06; 5.03 5.18 12.11; 3.70 4.37 14.16; 6.20 3.47 14.12; 6.27 0.74 6.00; 1.18 10.62 6.01; 7.54 9.72 8.01; 7.53 1.63 7.98; 6.30 0.76 10.02; 1.18 10.60 10.07; 7.61 9.72 12.22; 7.48 1.63 12.17; 6.10 0.74 14.27; 1.11 11.04 14.31; 6.27 6.13 6.00; 1.18 5.23 6.01; 7.54 4.33 8.01; 7.53 7.03 7.98; 6.26 6.14 10.05; 1.15 5.21 10.01; 7.54 4.32 12.07; 7.58 7.03 12.11; 6.34 6.14 14.14; 1.21 5.31 14.05; 1.18 2.54 6.00; 3.72 1.64 6.01; 2.45 0.74 8.01; 2.45 3.43 7.98; 1.18 2.52 10.06; 3.73 1.63 10.04; 2.43 0.77 12.12; 2.48 3.45 12.09; 1.14 2.75 14.11; 3.68 1.79 14.07; 1.18 7.93 6.00; 3.72 7.03 6.01; 2.45 6.13 8.01; 2.45 8.82 7.98; 1.15 7.92 10.00; 3.71 7.02 9.98; 2.46 6.07 11.97; 2.41 8.67 11.96; 1.45 7.82 14.19; 3.79 6.90 13.89"}, "run_times": ["structure search with the learned potential PET-MAD and D3 (192 atoms): 503 s on 16 vCPUs (AMD EPYC).", "r²SCAN+rVV10 relaxation of the stack in our DFT code (192 atoms): 1,298 s on 32 vCPUs (AMD EPYC).", "r²SCAN+rVV10 gating of the stack with frozen ions in our DFT code (192 atoms): 1,006 s on 32 vCPUs (AMD EPYC).", "r²SCAN+rVV10 gating of the stack with relaxed ions in our DFT code (192 atoms): 3,185 s on 60 vCPUs (AMD EPYC).", "r²SCAN+rVV10 dielectric response of the bulk crystal in our DFT code (22 atoms): 235 s on 16 vCPUs (AMD EPYC)."]}